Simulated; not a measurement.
{"formula": "CsInNpBr6", "space_group": "P312", "property": "Bader charges", "method": {"name": "r²SCAN+U (U = 1 eV on Np), with Bader's analysis of the density", "program": "our DFT code", "known_error": "In our tests on over 100 crystals, our DFT code's and VASP's mean charges of an element differed by 0.01 e in the median, and by about 0.3 e at most, in perchlorates, where our DFT code's match a calculation with all the electrons."}, "notes": ["A Bader charge is not an oxidation state: in a salt it's usually smaller, and in an alloy it also counts how the atoms share the space.", "Our own script averages the atoms' charges, and gives any maximum of the density on a bond between two like atoms of a non-metal or metalloid to those atoms.", "The values leave out spin–orbit coupling.", "The remaining notes are on the crystal's structure and ground state.", "The ground state's moments on neptunium are the spins alone, without the orbital moments that spin–orbit coupling brings. The real moments on neptunium, and their order, may be quite different, or they may vanish.", "r²SCAN+U can choose the wrong magnetic order, or give one to a crystal that really has none."], "caution": "The crystal's structure or ground state is in some doubt; see the notes after the results.", "values": {"mean_charges_e": {"Cs": 0.89, "In": 0.78, "Np": 2.17, "Br": -0.64}, "mean_basin_volumes_Å3": {"Cs": 41.2, "In": 32.0, "Np": 19.8, "Br": 43.2}}, "structure": {"cell": {"a": 8.084, "c": 7.266}, "sites": [["Cs", "1a", 0, 0, 0], ["In", "1d", "1/3", "2/3", 0.5], ["Np", "1f", "2/3", "1/3", 0.5], ["Br", "6l", 0.3944, 0.0429, 0.7194]], "relaxed_in": "r²SCAN+U (U = 1 eV on Np)", "starting_structure": "a calculated one from the Alexandria database"}, "ground_state": {"method": "r²SCAN+U", "program": "our DFT code", "energy_above_hull_meV_per_atom": 123, "magnetic_order": "ferromagnetic", "kind_of_order_is_decided_in_this_method": false}, "notes_on_the_results": {"notes": ["The basins leave out 14% of the cell, where the density is under 0.001 electrons per bohr³.", "The remaining notes are on the crystal's structure and ground state.", "The magnetic order is undecided, since the lowest states are too close to rank with confidence. The spins lie 7.3 Å or more apart and hardly couple, so they would be paramagnetic at all but the lowest temperatures.", "The gap depends on the order: in r²SCAN+U and on the same k-points, another state, with opposed spins and no net moment, has a gap that is 0.08 eV wider."]}, "run_times": {"this_property": ["Our DFT code, r²SCAN+U single point with Bader charges (9 atoms, 192 k-points, spin-polarised): 81 s on 16 vCPUs (Intel Xeon)."]}}